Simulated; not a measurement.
{"formula": "PdPt4Ag", "space_group": "P4/mmm", "property": "magnetocrystalline anisotropy and orbital moments", "method": {"name": "r²SCAN with spin–orbit coupling, in the projected form, by second variation, summed by tetrahedra", "program": "dft", "known_error": "On 20 ferromagnetic metals in our tests, given their measured structures and orders, it had the measured easy direction for 16 and the anisotropy constant within a factor of two for 10, but another order can reverse its sign. r²SCAN has no unique form for spins that can tilt. On 60 random magnets with small cells, in the DFT code but with smearing, older PAW data and coarser k-meshes, the spin–orbit part in its multicollinear form, which we trust less, differed from the projected form's by a median of 21%, and had the other sign for 6. In the projected form, second variation came within 10% of self-consistent runs for 56 of the 58 of those that had both."}, "notes": ["With so heavy an element, second variation can be a third off a self-consistent result.", "The anisotropy is for 0 K, and includes the dipolar energy. We haven't tested the orbital moments against measurements.", "An element's sites are numbered as they come in the structure."], "caution": "Some of these results are doubtful; see the notes after them.", "values": {"anisotropy_constant_MJ_per_m3": -0.22, "anisotropy_energy_meV_per_magnetic_atom": -0.043, "easy_plane_at_right_angles_to": "c", "direction_is_clear_of_the_k_point_error": false, "spin_magnetisation_T": 0.08, "orbital_moments_μB": {"spins along c": {"Pd": 0.007, "Pt1": 0.015, "Pt2": 0.038}, "spins along a": {"Pd": -0.011, "Pt1": 0.016, "Pt2": 0.055}}}, "structure": {"cell": {"a": 2.774, "c": 12.088}, "sites": [["Pd", "1a", 0, 0, 0], ["Pt", "2g", 0, 0, 0.3249], ["Pt", "2h", 0.5, 0.5, 0.1615], ["Ag", "1d", 0.5, 0.5, 0.5]], "relaxed_in": "r²SCAN", "starting_structure": "a calculated one from the Alexandria database"}, "ground_state": {"method": "r²SCAN", "program": "dft", "energy_above_hull_meV_per_atom": 43, "magnetic_order": "ferromagnetic", "kind_of_order_is_decided_in_this_method": false}, "notes_on_the_results": {"notes": ["Spin–orbit coupling is added to the collinear state by second variation. In r²SCAN the spin moments within atomic spheres are Pd 0.19, Pt1 0.08, Pt2 0.17 μB. The magnetic atoms are taken to be those of Pd and Pt2.", "The spins come out lying in the plane at right angles to c. Along c they cost 0.043 meV per magnetic atom more, so K = −0.223 MJ/m³, to within about 0.149 from the k-points and how they are summed. K is too near its error, so which direction is easier isn't settled.", "In meV per magnetic atom, the energy along a less that along c is made of +0.0149 from spin–orbit coupling in second variation with smearing, −0.0579 from removing the smearing and −0.0002 from the dipolar fields between the atoms (without a sample's shape). Half the change in each element's spin–orbit energy is Pd +0.0274, Pt −0.0142, Ag −0.0010. That splits what two elements cause together equally between them, and would add up to the first part if second order were exact. The shares leave out what removing the smearing adds, so they are at best a rough guide to which element causes the anisotropy.", "Orbital moments are means over a site's atoms, projected on orthogonalised (Löwdin) atomic orbitals, in second variation, and positive where parallel to the atom's spin.", "The anisotropy field 2|K|/M would be 6.7 T, but no field, magnetic hardness or energy product is given as a value, since K's sign isn't settled.", "The dipolar part is summed over the spin density of the run without spin–orbit coupling. It leaves out each atom's field on itself, taking an atom to be all the points that lie nearest to it.", "In its projected form, r²SCAN sees the spin density only along the direction that is being tested, so a tilt of the spins away from that direction has no exchange field.", "By the DFT code's own check, second variation's spin–orbit part may be off even in sign, through terms of higher order in the coupling or too coarse a k-mesh.", "The finest k-mesh has 13,689 points. The directions' energies are summed on it by tetrahedra, which have no smearing but converge more slowly with the k-mesh. The density, the spin and orbital moments and the elements' shares have a Gaussian smearing of 0.1 eV. The PAW data and the cutoff, of 627 eV, are the defaults of the DFT code.", "The remaining notes are on the crystal's structure and ground state.", "The magnetic order is undecided, since the lowest states are too close to rank with confidence. DFT often gives a metal weak moments that the real one lacks, so this one's may not be real."]}, "run_times": {"this_property": ["r²SCAN single point (6 atoms, 507 k-points, spin-polarised): 27 s on 4 vCPUs (Intel Xeon).", "NumPy and SciPy, dipolar sum over the spin density: 3 s on 4 vCPUs (Intel Xeon).", "r²SCAN single point with force-theorem magnetic anisotropy, continued from the converged state, 2 runs (6 atoms, 507 k-points, spin-polarised): 2.2 min (4,056-point k-mesh for the non-self-consistent bands) and 4.5 min (13,689-point k-mesh for the non-self-consistent bands) on 4 vCPUs (Intel Xeon).", "Together these used 29 vCPU-minutes."]}}